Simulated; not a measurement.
{"formula": "SrPO3F", "space_group": "P2_1/c", "property": "lattice thermal conductivity", "of": {"temperature_K": 600}, "method": {"name": "the phonons' Boltzmann equation with three-phonon, four-phonon and isotope scattering, and wave-like tunnelling between branches, on forces from r²SCAN", "program": "The DFT code, and phono3py 4.13, with our own scripts for the force constants, the four-phonon rates and the isotopes' scattering", "known_error": "In our test of r²SCAN near 300 K on 7 crystals with such strongly damped phonons, it was typically a factor of 1.4 from the measured value, and mostly too low. Our first tests had four-phonon rates from the quartic constants alone. With this record's method, on r²SCAN's or r²SCAN+rVV10's forces from the DFT code, 68 crystals' conductivities near 300 K lay a median of 12% above their measured values, and missed them by a factor of 1.3 on average. Most of those have no molecular ion."}, "notes": ["The crystal is taken as perfectly ordered, and any mixing of its elements on one kind of site, as in a solid solution, would usually lower the conductivity, and greatly if their masses differ widely.", "The conductivity is a mean over directions, for the perfect lattice as it is at 0 K, whether or not that survives to this temperature.", "The force constants were fitted to the forces in 70 randomly displaced supercells, with Born charges found by perturbation theory with r²SCAN.", "The strongest bonds set the cubic forces' share, which says little of a loosely held atom.", "The carriers' medians are weighted by the heat that each mode carries, and that of the free path needn't be the product of the other two. These medians follow whichever modes still carry the heat, so more scattering can raise them.", "Branches are counted from the lowest at each wavevector.", "The phonons' mesh has 245 wavevectors, and a listed mode's share of the heat is that of all its equivalent wavevectors together. The modes nearest Γ also stand for the longer waves that the mesh misses, so their shares, and those of the lowest frequencies, depend on the mesh. The four-phonon rates are sampled at random, so the lifetime and share of a mode that is scattered mostly that way can be far off.", "Tunnelling between branches is in the conductivity, and is left out of the shares of the heat and of the medians.", "The grains' walls are taken to scatter every phonon. The values by axis within one grain have the bulk crystal's tunnelling.", "Wavevectors q are in the reciprocal axes of the conventional cell.", "The remaining notes are on the crystal's structure and ground state.", "The gap in r²SCAN is typically 20 to 30% too narrow, by our tests."], "caution": "Some of these results are doubtful; see the notes after them.", "structure": {"cell": {"a": 6.707, "b": 7.118, "c": 8.724, "beta": 128.26}, "sites": [["Sr", "4e", 0.1651, 0.1376, 0.271], ["P", "4e", 0.2839, 0.6451, 0.1799], ["O", "4e", 0.1152, 0.6831, 0.6172], ["O", "4e", 0.1985, 0.0136, 0.741], ["O", "4e", 0.3529, 0.5994, 0.0494], ["F", "4e", 0.4419, 0.2042, 0.1224]], "relaxed_in": "r²SCAN", "starting_structure": "a calculated one from the Materials Cloud three-dimensional crystals database, as copied in the data set Massive Atomic Diversity"}, "values": {"conductivity_W_per_m_K": 1.3, "conductivity_by_axis_W_per_m_K": {"a": 1.3, "b": 1.4, "c": 1.3}, "principal_conductivities_W_per_m_K": [1.1, 1.4, 1.4], "isotopically_pure_conductivity_W_per_m_K": 1.3, "conductivity_in_100_nm_grains_W_per_m_K": 1.2, "conductivity_by_axis_within_one_100_nm_grain_W_per_m_K": {"a": 1.3, "b": 1.4, "c": 1.3}, "frequency_below_which_heat_is_carried_in_100_nm_grains_cm-1": {"50%": 65, "90%": 562}, "percent_of_heat_by_the_lowest_three_branches_in_100_nm_grains": 61, "lattice_thermal_diffusivity_mm2_per_s": 0.49, "isochoric_heat_capacity_MJ_per_m3_K": 2.68, "heat_carriers": {"median_free_path_nm": 4.3, "median_speed_km_per_s": 2.3, "median_lifetime_ps": 1.7, "percent_of_heat_capacity_that_carries_half_the_heat": 1.3}, "frequency_below_which_heat_is_carried_cm-1": {"50%": 59, "90%": 527}, "percent_of_heat_by_frequency_cm-1": {"0 to 200": 87, "200 to 400": 2, "400 to 600": 2, "600 to 800": 2, "800 to 1000": 0, "1000 to 1200": 3, "over 1200": 3}, "percent_of_heat_by_branch": {"1": 25, "2": 20, "3": 19, "4": 4, "5": 2, "6": 1, "7 to 72": 29}, "modes_that_carry_the_most_heat": [{"branch": 3, "at": "q = (0, 1/7, 0)", "equivalent_wavevectors": 2, "frequency_cm-1": 42, "speed_km_per_s": 6.0, "lifetime_ps": 4.6, "percent_of_heat": 2.8}, {"branch": 3, "at": "q = (1/7, 1/7, −1/5)", "equivalent_wavevectors": 4, "frequency_cm-1": 58, "speed_km_per_s": 5.2, "lifetime_ps": 2.7, "percent_of_heat": 2.5}, {"branch": 3, "at": "q = (1/7, 1/7, 0)", "equivalent_wavevectors": 4, "frequency_cm-1": 52, "speed_km_per_s": 4.6, "lifetime_ps": 3.0, "percent_of_heat": 2.4}, {"branch": 1, "at": "q = (0, 1/7, 1/5)", "equivalent_wavevectors": 4, "frequency_cm-1": 28, "speed_km_per_s": 2.4, "lifetime_ps": 10, "percent_of_heat": 2.1}, {"branch": 2, "at": "q = (0, 1/7, 0)", "equivalent_wavevectors": 2, "frequency_cm-1": 22, "speed_km_per_s": 3.2, "lifetime_ps": 10, "percent_of_heat": 1.8}, {"branch": 1, "at": "q = (0, 1/7, 0)", "equivalent_wavevectors": 2, "frequency_cm-1": 15, "speed_km_per_s": 2.3, "lifetime_ps": 20, "percent_of_heat": 1.8}, {"branch": 1, "at": "q = (1/7, 0, −1/5)", "equivalent_wavevectors": 2, "frequency_cm-1": 26, "speed_km_per_s": 3.0, "lifetime_ps": 8.7, "percent_of_heat": 1.7}, {"branch": 1, "at": "q = (0, 0, 1/5)", "equivalent_wavevectors": 2, "frequency_cm-1": 22, "speed_km_per_s": 2.3, "lifetime_ps": 14, "percent_of_heat": 1.7}], "heat_capacity_weighted_anharmonic_linewidth_percent_of_frequency": 4.3, "cubic_forces_at_classical_thermal_displacements_percent_of_harmonic": 20, "four_phonon_percent_of_heat_carrying_phonons_scattering": 16, "tunnelling_percent_of_conductivity": 32}, "ground_state": {"method": "r²SCAN", "program": "dft", "energy_above_hull_meV_per_atom": 0, "magnetic_order": "none"}, "notes_on_the_results": {"notes": ["The isotopes' scattering is by Tamura's formula, with each atom's density of modes from our own sum over 13,888 wavevectors, in place of phono3py's widths.", "The four-phonon rates are our own sum of the golden rule. Beside the quartic constants, their amplitude has the cubic ones in second order, which cancel much of the quartic term where stiff bonds swing.", "Resonances, which the three-phonon rates already count, are subtracted from the four-phonon ones, and a rate that then falls below zero is set to zero.", "The direction of the lowest principal value lies 24° from the normal to b and c.", "The conductivity would be 17% higher without four-phonon scattering, and unchanged in the relaxation-time approximation.", "Our own correction for the longest sound waves, which phono3py's mesh samples poorly, gives 9% of the conductivity.", "Tunnelling isn't calculated again for the mean values without four-phonon scattering, with one isotope of each element and in grains, but is held at 0.43 W/(m K).", "By the fitted force constants, the lowest optical mode at Γ is 82 cm⁻¹, with 45% of its kinetic energy on Sr, 22% on F, 21% on O and 12% on P; and the lowest mode of the waves that double the cell, at q = (0, 0, 1/2), is 51 cm⁻¹, moving the atoms mostly along a, with 61% of its kinetic energy on Sr, 22% on O and 13% on P.", "At 600 K its phonons are strongly damped. Heat then also shifts their frequencies, which is left out, and can change the value by a third or more.", "A separate calculation of its harmonic spectrum, by frozen waves, found no imaginary mode at its own wavevectors."]}, "run_times": {"this_property": ["Drawing of randomly displaced supercells: 3 s on 4 vCPUs (Intel Xeon).", "r²SCAN single point, 74 runs: from 7 s (72 atoms, 4 k-points) to 44 s (120 atoms, 2×2×2 k-mesh) on 16 vCPUs (AMD EPYC), summing to 18 min.", "r²SCAN DFPT permittivity and Born charges with their ground state (24 atoms, 36 k-points, further k-points of its own for the field's response): 19 s on 16 vCPUs (AMD EPYC).", "phono3py and our own script, phonon Boltzmann transport with three-phonon scattering and randomly sampled four-phonon processes, after a fit of force constants to given forces (24 atoms, 245 three-phonon q-points): 13 min on 16 vCPUs (AMD EPYC).", "Together these used 8.3 vCPU-hours."]}}